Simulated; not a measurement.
{"formula": "La6FeBr10", "space_group": "P4_1", "property": "relaxed structure and formation energy", "method": {"name": "r²SCAN+rVV10", "program": "dft"}, "notes": ["A learned potential took the relaxation's first steps, and DFT finished it. No distortion of lower symmetry was looked for, except any that an order of spins or orbitals brings, so the crystal may be unstable against one.", "The hull is built from a list of measured and predicted phases of these elements, in the same method. Most of those were relaxed by a learned potential and then loosely by DFT, which in a few left the potential's cell as it was.", "In our tests the cohesive energies of 22 transition metals missed by 0.4 eV per atom on average, and a compound carries its elements' errors in proportion.", "A label such as La1 counts that element's sites, in the structure's order."], "caution": "Some of these results are doubtful; see the notes after them.", "values": {"formation_energy_eV_per_atom": -1.854, "energy_above_hull_meV_per_atom": 0, "cohesive_energy_eV_per_atom": 4.51, "band_gap_eV": 0.83, "gap_is_direct": true, "least_direct_gap_eV": 0.83, "density_g_per_cm3": 5.49, "volume_Å3_per_atom": 30.06, "magnetic_order": "none", "dimensions_of_bonding": 3, "is_polar": true, "nearest_neighbours_Å": {"La–Fe": 2.26, "La–Br": 2.97}, "neighbours": {"La1": "1 Fe at 2.90 Å, 6 Br at 2.97 to 3.31 Å and 2 La at 3.54 and 3.87 Å", "La2": "1 Fe at 2.54 Å, 6 Br at 3.04 to 3.38 Å and 4 La at 3.72 to 3.95 Å", "La3": "1 Fe at 2.26 Å, 6 Br (5 at 2.98 to 3.25 and 1 at 3.66 Å) and 4 La at 3.54 to 3.88 Å [1 more Br at 4.25 Å]", "La4": "1 Fe at 3.01 Å, 8 Br at 3.07 to 3.90 Å and 2 La at 3.87 and 3.95 Å", "La5": "1 Fe at 2.90 Å, 7 Br at 2.98 to 3.60 Å and 1 La at 3.72 Å", "La6": "1 Fe at 3.04 Å, 7 Br at 3.08 to 3.49 Å and 2 La at 3.79 and 3.88 Å", "Fe": "6 La (1 at 2.26, 1 at 2.54 and 4 at 2.90 to 3.04 Å, the nearest two 176° apart) [octahedron, uneven bonds, angles 85 to 96°]", "Br1, Br5 and Br10": "4 La at 3.07 to 3.28 Å", "Br2": "4 La at 3.08 to 3.50 Å", "Br3": "4 La (3 at 2.98 to 3.31 and 1 at 3.90 Å)", "Br4, Br6 and Br8": "4 La at 2.97 to 3.60 Å", "Br7": "4 La at 3.04 to 3.19 Å", "Br9": "4 La (2 at 3.07 to 3.14 and 2 at 3.56 to 3.66 Å, the nearest two 87° apart)"}, "lowest_mixture_of_other_formulas": [{"formula": "La2Br5", "space_group": "P2_1/m", "share_of_atoms": 0.549, "formation_energy_eV_per_atom": -2.213, "structure_is_from": "the Materials Project"}, {"formula": "LaBr", "space_group": "P6_3/mmc", "share_of_atoms": 0.392, "formation_energy_eV_per_atom": -1.605, "structure_is_by_analogy": true}, {"formula": "Fe", "share_of_atoms": 0.059}], "energy_above_that_mixture_meV_per_atom": -10}, "measured": ["Measured at an unlisted temperature: a = 8.255 Å and c = 30.033 Å (Zheng et al., Inorganic Chemistry, 2008; COD 4304011). The relaxed volume is 0.1% smaller. In the measured cell, the relaxed fractional coordinates put every atom within 0.11 Å of its measured place. One La atom's nearest Fe in the measured crystal lies at 2.41 Å, and in the relaxed one those two lie 2.26 Å apart. Either the calculation or the measurement may be at fault, since published coordinates are often much less sure than the cell.", "Measured: volume 30.09 Å³/atom (293 K, diffraction)."], "structure": {"cell": {"a": 8.277, "c": 29.835}, "sites": [["La", "4a", 0.0953, 0.3001, 0], ["La", "4a", 0.1201, 0.3496, 0.8713], ["La", "4a", 0.1965, 0.3922, 0.4856], ["La", "4a", 0.2131, 0.3119, 0.3577], ["La", "4a", 0.2052, 0.7365, 0.9304], ["La", "4a", 0.2353, 0.2983, 0.6618], ["Fe", "4a", 0.0483, 0.5046, 0.43], ["Br", "4a", 0.0044, 0.0265, 0.6318], ["Br", "4a", -0.0021, 0.5256, 0.0776], ["Br", "4a", 0.0401, 0.9047, 0.0059], ["Br", "4a", 0.1393, 0.6173, 0.1863], ["Br", "4a", 0.1407, 0.6765, 0.8233], ["Br", "4a", 0.1512, 0.6672, 0.6879], ["Br", "4a", 0.1887, 0.6507, 0.3161], ["Br", "4a", 0.242, 0.2757, 0.7653], ["Br", "4a", 0.3716, 0.5593, 0.0079], ["Br", "4a", 0.4666, 0.5044, 0.8818]], "relaxed_in": "r²SCAN+rVV10", "before_relaxation": {"source": "a measured one from the Crystallography Open Database", "space_group": "P4_1", "cell": {"a": 8.255, "c": 30.033}, "sites": [["La", "4a", 0.1062, 0.3013, 0], ["La", "4a", 0.1288, 0.3459, 0.8714], ["La", "4a", 0.1961, 0.385, 0.4889], ["La", "4a", 0.2069, 0.3147, 0.3596], ["La", "4a", 0.2116, 0.7372, 0.9308], ["La", "4a", 0.2356, 0.2911, 0.6634], ["Fe", "4a", 0.0397, 0.5075, 0.4299], ["Br", "4a", 0.0023, 0.0218, 0.6315], ["Br", "4a", 0.0047, 0.5281, 0.0767], ["Br", "4a", 0.0436, 0.908, 0.0051], ["Br", "4a", 0.1408, 0.6222, 0.1863], ["Br", "4a", 0.1445, 0.6738, 0.8239], ["Br", "4a", 0.1482, 0.6613, 0.6876], ["Br", "4a", 0.183, 0.6532, 0.3176], ["Br", "4a", 0.2464, 0.2681, 0.7665], ["Br", "4a", 0.3827, 0.5611, 0.007], ["Br", "4a", 0.4715, 0.5023, 0.8814]]}}, "notes_on_the_results": {"notes": ["Through its 6 to 8 Br, each La shares a face with 0 to 1 La, edges with 4 to 9 La, and corners with 3 to 10 La. That count leaves out Fe.", "The formation energy is relative to double hcp La, ferromagnetic bcc Fe and solid Br₂.", "Learned potentials relaxed some other structures of this formula and put them higher, and DFT didn't calculate them, so one may still be lower. The nearest is in space group P-1, and is estimated to lie about 20 meV per atom higher.", "The relaxed crystal is itself among the listed phases, and the Materials Project or the COD lists a sample in its space group.", "No lower state came from starting with parallel or opposed spins.", "The band gap is direct, at M.", "At its size, the gap in r²SCAN+rVV10 is typically 20 to 40% too narrow, by our tests, and can be under half the real one."], "on_the_method": {"known_error": "On compounds with a large volume per atom in our tests, it missed measured formation enthalpies by 0.06 eV per atom and volumes by 1.7% on average. Its competing phases and elements may have used any of our builds. Put on one zero, their energies agreed within 0.13 meV per atom in nine of ten, but about one magnetic run in fifty ended in another state."}}, "run_times": {"relaxation_and_ground_state": ["The learned potential PET-OMat, first guess at the structure, which DFT may not use (68 atoms): 16 s on 4 vCPUs (AMD EPYC).", "r²SCAN+rVV10 single point, 10 runs: from 1.9 min (68 atoms, 9 k-points, spin-polarised) to 10 min (68 atoms, 16 k-points, spin-polarised, light settings) on 16 vCPUs, summing to 38 min.", "r²SCAN+rVV10 relaxation, 7 runs: from 76 s (68 atoms, 16 k-points, 7 steps) to 19 min (136 atoms, 9 k-points, spin-polarised, 8 steps) on 16 vCPUs, summing to 68 min.", "r²SCAN+rVV10 single point with band energies, 2 runs (68 atoms, 16 k-points): 98 s (bands at 19 k-points) and 2.2 min (bands at 31 k-points) on 16 vCPUs (AMD EPYC).", "Together these used 29 vCPU-hours."]}}